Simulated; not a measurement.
{"formula": "Ca3ZnIn", "space_group": "Cmcm", "property": "optical response and colour of a metal", "method": {"name": "r²SCAN", "program": "dft", "known_error": "In our tests on 21 metals, its reflectance near 633 nm missed the measured one by 4 percentage points in the median, but by 19 to 28 in copper, TiN and AuAl₂, and in an earlier test by 38 in VN."}, "notes": ["The spectrum is that of independent particles, without local fields or spin–orbit coupling. The free electrons' damping isn't calculated, but taken as 0.1 eV. The transitions between bands are smeared by 0.1 eV, and their lifetimes, which would smooth peaks and dips, are left out.", "A reflectance is a flat surface's at normal incidence, and the colour is that of its mirror reflection in daylight. They and ε are means over polarisations. The film is free-standing and has that mean ε, and the sunlight is AM1.5G. The sphere is far smaller than the wavelength, and a value for a range is a mean over photon energy.", "The lowest plasmon is taken as the first energy at which ε₁ rises through zero with an ε₂ under 2, or under 5 if that zero is sharp. The strongest peak of energy loss can lie far higher. Over 8 eV ε₁ often grazes zero, so the plasmon can be many eV wide, and another zero could have counted. Its energy hasn't been tested against measurement."], "values": {"unscreened_plasma_energy_of_free_electrons_eV": 3.65, "polarisation_of_plasmon_and_onset": "none, as they are those of the mean ε", "lowest_plasmon_eV": 10.56, "interband_onset_eV": null, "reflectance_percent": {"450 nm": 50, "550 nm": 54, "633 nm": 71, "650 nm": 72}, "permittivity_at_633_nm": {"ε1": -9.0, "ε2": 6.8}, "interband_ε2": {"0.5 eV": 69, "0.75 eV": 44, "1 eV": 30, "1.25 eV": 23, "1.5 eV": 15, "2 eV": 6.3, "3 eV": 5.7, "5 eV": 3.9}, "plasmonic_quality_−ε1/ε2_at_633_nm": 1.3, "colour_CIELAB": {"L*": 81, "a*": 8, "b*": 8, "C*": 11}, "sunlight_absorbed_by_an_opaque_piece_percent": 33, "daylight_through_a_10_nm_film_percent": 49, "width_of_hyperbolic_range_eV": 0.0, "absorption_of_a_small_sphere_in_water_um2_per_um3": {"400 to 700 nm": 37, "700 to 1350 nm": 5.0}, "mean_interband_ε2_from_800_to_2500_nm": 34}, "structure": {"cell": {"a": 5.37, "b": 20.611, "c": 5.375}, "sites": [["Ca", "4c", 0, 0.0722, 0.25], ["Ca", "4c", 0, 0.2496, 0.25], ["Ca", "4c", 0, 0.4269, 0.25], ["Zn", "4c", 0, 0.6575, 0.25], ["In", "4c", 0, 0.8412, 0.25]], "relaxed_in": "r²SCAN", "starting_structure": "a calculated one from the Alexandria database"}, "ground_state": {"method": "r²SCAN", "program": "dft", "energy_above_hull_meV_per_atom": 54, "magnetic_order": "none"}, "notes_on_the_results": {"notes": ["The free electrons' plasma energy is 3.65 eV (3.6 along a, 3.7 along b and 3.6 along c). With the transitions between bands, the lowest plasmon lies at 10.56 eV, where the mean ε₁ rises through zero and ε₂, with the free electrons' part, is 0.28.", "The mean ε₂ of the transitions between bands is already over 1 at 0.3 eV, the lowest energy that is looked at, so no onset is given. A clear window, in which it stays under 1 just above the plasmon, is looked for only where the plasmon lies under 5 eV.", "At 633 nm, depending on the polarisation, it reflects 70% along a, 74% along b and 69% along c, a contrast of 5 points.", "The absorption of a small sphere of it in water has no strong, clear peak between 0.5 and 5 eV, but rises to 115 μm² per μm³ by 5 eV. The sphere's plasmon needs ε₁ near −3.5 and a small ε₂."]}, "run_times": {"this_property": ["r²SCAN single point with independent-particle optics (10 atoms, 216 k-points, 108-point k-mesh for the optics, 167 bands, k·p interpolation between the k-points): 2.7 min on 4 vCPUs (AMD EPYC)."]}}